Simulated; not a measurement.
{"formula": "BiSb3Te6", "space_group": "R-3m", "property": "orbital make-up of the electronic states", "method": {"name": "r²SCAN+rVV10, with Löwdin's projections of the states", "program": "our DFT code", "known_error": "In our tests on 61 crystals, our DFT code and VASP agreed within 0.05 eV on a centre and 1 point on a share nine times in ten, but another choice of orbitals often changes a share by 10 to 60% of itself, and typically moves a centre by 0.1 eV, or by 0.3 for an early metal's d and 0.7 for a metal's p."}, "notes": ["Our DFT code projects the states on free atoms' orbitals, made orthogonal by Löwdin's method, and our own script averages over energy, so counts and shares are approximate.", "A shell's centre is the mean energy of the middle 80% of its filled states, over all its element's atoms, and its marks are the means around their 10% and 90% points. Its count includes its share of the bonds, so a formally empty shell has one too.", "Energies are from the valence-band top, and states are counted down to −17 eV. A shell may have gaps between its marks, so its centre is a mean and needn't be a level. Weight in a distant band can pull a mark far out, and the centre too.", "The shares of the highest filled and the lowest empty state are means over any states that are degenerate with them. Those within 0.3 eV can differ, since a flatter band nearby can outweigh that state.", "The rest of the states lies in shells that aren't named, such as most elements' outer s, or in no orbital, as between the atoms.", "These states are calculated without spin–orbit coupling, which would split Bi 6p, Sb 5p and Te 5p, and could mix or swap the make-up of the band edges.", "The remaining notes are on the crystal's structure and ground state.", "The ground state's band edges weren't searched for again with spin–orbit coupling, so its gap with that may be too wide. The ground state's two gaps alone don't show whether spin–orbit coupling has inverted the bands.", "Without spin–orbit coupling, the gap in r²SCAN+rVV10 of a compound of Pb, Bi or Po can be far wider than the real one, as it is in PbTe and Bi₂Te₃.", "With spin–orbit coupling a gap in r²SCAN+rVV10 is usually too narrow, unless the bands are inverted, so it needn't be nearer the real one than the gap without."], "structure": {"cell": {"a": 8.628, "c": 31.106}, "sites": [["Bi", "6c", 0, 0, 0.3984], ["Sb", "18h", 0.1659, 0.8341, 0.9363], ["Te", "3a", 0, 0, 0], ["Te", "6c", 0, 0, 0.2162], ["Te", "9e", 0.5, 0, 0], ["Te", "18h", 0.1621, 0.8379, 0.1192]], "relaxed_in": "r²SCAN+rVV10", "starting_structure": "an ordered model of a disordered alloy, made by putting other elements into a structure from the Materials Project or the Crystallography Open Database and relaxing it with the learned potential PET-OMat"}, "values": {"filled_shells": {"Bi 6s": {"electrons_per_atom": 2.0, "centre_eV": -11.2, "lower_mark_eV": -13.3, "upper_mark_eV": -4.9}, "Bi 6p": {"electrons_per_atom": 2.6, "centre_eV": null, "lower_mark_eV": null, "upper_mark_eV": -2.0}, "Sb 5s": {"electrons_per_atom": 1.9, "centre_eV": -9.11, "lower_mark_eV": -12.5, "upper_mark_eV": -2.2}, "Sb 5p": {"electrons_per_atom": 2.8, "centre_eV": null, "lower_mark_eV": null, "upper_mark_eV": -2.1}, "Te 5s": {"electrons_per_atom": 1.9, "centre_eV": -11.25, "lower_mark_eV": -12.8, "upper_mark_eV": -7.2}, "Te 5p": {"electrons_per_atom": 4.3, "centre_eV": -2.75, "lower_mark_eV": -5.8, "upper_mark_eV": -0.9}}, "shares_within_0.3_eV_of_the_valence_band_top_percent": {"Te 5p": 73, "Sb 5s": 12, "Sb 5p": 7, "Te 5s": 2, "Bi 6p": 2, "Bi 6s": 2, "the rest": 3}, "shares_within_0.3_eV_of_the_conduction_band_bottom_percent": {"Sb 5p": 53, "Te 5p": 25, "Bi 6p": 10, "Te 5s": 8, "Sb 5s": 1, "the rest": 4}, "shares_of_the_highest_filled_state_percent": {"Te 5p": 77, "Sb 5s": 16, "Bi 6s": 2, "the rest": 4}, "shares_of_the_lowest_empty_state_percent": {"Sb 5p": 54, "Te 5s": 21, "Bi 6p": 14, "Te 5p": 6, "Sb 5s": 1, "the rest": 4}}, "ground_state": {"method": "r²SCAN+rVV10", "program": "our DFT code", "energy_above_hull_meV_per_atom": 0, "magnetic_order": "none"}, "notes_on_the_results": {"notes": ["Part of Bi 6p lies far down, among the s bands, which pull its lower mark down to −9.6 eV, and can pull its centre too, which comes out at −3.99 eV, so neither is given as a value.", "Part of Sb 5p lies far down, among the s bands, which pull its lower mark down to −9.4 eV, and can pull its centre too, which comes out at −4.04 eV, so neither is given as a value."]}, "run_times": {"this_property": ["Our DFT code, r²SCAN+rVV10 single point with density of states (20 atoms, 4×4×4 k-mesh, 8×8×8 k-mesh for the density of states): 59 s on 16 vCPUs (AMD EPYC)."]}}